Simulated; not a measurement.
{"formula": "La5Si2Sb", "space_group": "I4/mcm", "property": "Mössbauer parameters", "of": {"nucleus": "121Sb"}, "method": {"name": "r²SCAN", "program": "dft", "known_error": "In our tests its isomer shifts missed 16 measured ones by 0.5 mm/s on average, and its quadrupole couplings missed 83 measured ones of various elements, three of them Sb's, by 10% in the median."}, "notes": ["The parameters are for atoms at rest. Velocities are for the γ ray of 37.13 keV. The coupling is eQVzz, for the ground level's tabulated quadrupole moment Q of −543 mb (Stone, IAEA, INDC(NDS)-0833, 2021).", "The hyperfine field rests on the calculated magnetic order, leaves out its orbital and dipolar parts, and isn't given as a value. At Sb in Pd₂MnSb it was 15% too large (Phys. Rev. C 13, OSTI 7362589).", "The isomer shift is against InSb, from the density at the nucleus by a straight line that is fitted to the measured shifts of 16 sites. In our tests that line put InSb itself at +0.47 mm/s, and not at zero. How well it ranks similar crystals hasn't been tested.", "Spin–orbit coupling is left out, which can move the gradients at and beside Sb. In our tests it moved some heavy elements' by next to nothing, and Bi's in Bi₂Se₃ by over half.", "The gradients are those of the magnetic state, whose order, uneven filling of the orbitals or slight distortion can give a site a gradient or an asymmetry that the structure's symmetry forbids.", "The remaining notes are on the crystal's structure and ground state.", "r²SCAN can give a metal moments that are too large, or that the real one lacks, and can choose the wrong order."], "structure": {"cell": {"a": 8.118, "c": 14.677}, "sites": [["La", "4c", 0, 0, 0], ["La", "16l", 0.1731, 0.6731, 0.1389], ["Si", "8h", 0.3867, 0.8867, 0], ["Sb", "4a", 0, 0, 0.25]], "relaxed_in": "r²SCAN", "starting_structure": "a calculated one from the Alexandria database"}, "values": {"sites": {"Sb": {"isomer_shift_mm_per_s": 1.41, "quadrupole_coupling_mm_per_s": -2.18, "Vzz_1e21_V_per_m2": 4.97, "asymmetry": 0, "Vzz_axis": "along c (towards a neighbouring La)", "contact_hyperfine_field_T": null}}}, "ground_state": {"method": "r²SCAN", "program": "dft", "energy_above_hull_meV_per_atom": 15, "magnetic_order": "ferromagnetic"}, "notes_on_the_results": {"notes": ["At Sb the calculation gives a contact hyperfine field of +0.2 T, counted as positive along the crystal's net spin moment.", "By Löwdin's projections, Sb's valence shell holds 1.52 s and 3.82 p electrons, of which the p orbital along the axis of Vzz holds 1.25 electrons, and the two across it 1.28 each on average. These counts move charge from anions to cations, so they compare only between sites with like neighbours, and to about 0.03 electron. In our tests an imbalance of under 0.2 electron followed the gradient poorly. In a few test crystals an s electron was worth about −19 mm/s of shift, and a p electron +1."]}, "run_times": {"this_property": ["r²SCAN single point with electric field gradients, 2 runs (16 atoms, spin-polarised): 38 s (200 k-points) and 74 s (432 k-points) on 16 vCPUs (AMD EPYC).", "r²SCAN single point (16 atoms, 200 k-points, spin-polarised): 52 s on 16 vCPUs (AMD EPYC).", "Together these used 44 vCPU-minutes."]}}